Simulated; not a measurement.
{"formula": "La4CoGe2", "space_group": "P2_1/m", "property": "relaxed structure and formation energy", "method": {"name": "r²SCAN", "program": "dft", "known_error": "On alloys and other crystals with few anions or none in our tests, it missed measured formation enthalpies by 0.05 eV per atom and volumes by 1.5% on average. Its competing phases and elements may have used any of our builds. Put on one zero, their energies agreed within 0.13 meV per atom in nine of ten, but about one magnetic run in fifty ended in another state."}, "notes": ["A learned potential took the relaxation's first steps, and DFT finished it. No distortion of lower symmetry was looked for, except any that an order of spins or orbitals brings, so the crystal may be unstable against one.", "The hull is built from a list of measured and predicted phases of these elements, in the same method. Most of those were relaxed by a learned potential and then loosely by DFT, which in a few left the potential's cell as it was.", "In our tests the cohesive energies of 22 transition metals missed by 0.4 eV per atom on average, and a compound carries its elements' errors in proportion.", "The states at the Fermi level are averaged over about 0.1 eV.", "A label such as La1 counts that element's sites, in the structure's order.", "The formation energy is relative to double hcp La, ferromagnetic fcc Co (lower in r²SCAN than its usual form) and diamond Ge.", "Our list of phases has no other structure of this formula, so none was compared.", "r²SCAN puts the magnetic metals Cr, Fe and Co too low in energy beside many of their compounds, so one that has been made can seem unstable, most of all where that element is among its competing phases. In our tests, the formation energies of CoSb, Co₂P, Zr₂Co, HfCo₂, FeGe, FeSi and Cr₃Si lay about 0.1 to 0.2 eV per atom above measured ones, but those of Pt's alloys with Cr or Fe (CrPt₃, FePt, FePt₃ and Fe₃Pt) lay about as far below."], "values": {"formation_energy_eV_per_atom": -0.567, "energy_above_hull_meV_per_atom": 108, "cohesive_energy_eV_per_atom": 4.6, "band_gap_eV": 0.0, "states_at_fermi_level_per_eV_per_atom": 0.45, "unenhanced_sommerfeld_coefficient_mJ_per_K2_per_mol_of_atoms": 1.06, "density_g_per_cm3": 6.6, "volume_Å3_per_atom": 27.3, "magnetic_order": "none", "dimensions_of_bonding": 3, "is_polar": false, "nearest_neighbours_Å": {"Co–Ge": 2.34, "La–Co": 2.39, "La–Ge": 3.02}, "neighbours": {"La1": "5 Ge at 3.02 to 3.56 Å, 1 Co at 3.33 Å and 5 La (2 at 3.79, 2 at 3.84 and 1 at 4.01 Å)", "La2": "1 Co at 2.89 Å, 4 Ge (1 at 3.05, 1 at 3.10 and 2 at 3.42 Å) and 7 La at 3.62 to 4.01 Å [2 more Co at 3.94 Å]", "La3": "1 Co at 2.39 Å, 4 Ge at 3.32 to 3.43 Å and 7 La at 3.36 to 3.84 Å [1 more Co at 3.47 Å]", "Co": "1 Ge at 2.34 Å and 4 La (2 at 2.39, 1 at 2.89 and 1 at 3.33 Å)", "Ge1": "1 Co at 2.34 Å and 8 La at 3.02 to 3.43 Å", "Ge2": "9 La at 3.10 to 3.56 Å"}, "shortest_distances_of_other_pairs_Å": {"Co–Co": 3.78}, "lowest_mixture_of_other_formulas": [{"formula": "La4Ge3", "space_group": "I-43d", "share_of_atoms": 0.5, "formation_energy_eV_per_atom": -0.974, "structure_is_by_analogy": true}, {"formula": "La5CoGe2", "space_group": "Pnma", "share_of_atoms": 0.286, "formation_energy_eV_per_atom": -0.605, "structure_is_from": "Alexandria"}, {"formula": "LaCo", "space_group": "P6_3/mmc", "share_of_atoms": 0.214, "formation_energy_eV_per_atom": -0.07, "structure_is_from": "our own calculations"}], "energy_above_that_mixture_meV_per_atom": 108}, "structure": {"cell": {"a": 6.495, "b": 6.765, "c": 8.799, "beta": 98.59}, "sites": [["La", "2e", 0.175, 0.25, 0.0631], ["La", "2e", 0.8344, 0.25, 0.6442], ["La", "4f", 0.3395, 0.5016, 0.7159], ["Co", "2e", 0.4789, 0.25, 0.4036], ["Ge", "2e", 0.1171, 0.25, 0.3972], ["Ge", "2e", 0.6854, 0.25, 0.9624]], "relaxed_in": "r²SCAN", "before_relaxation": {"source": "a calculated one from the Alexandria database", "space_group": "P2_1/m", "cell": {"a": 6.519, "b": 6.784, "c": 8.763, "beta": 99.76}, "sites": [["La", "2e", 0.1695, 0.25, 0.0649], ["La", "2e", 0.8294, 0.25, 0.6472], ["La", "4f", 0.3372, 0.5003, 0.718], ["Co", "2e", 0.4748, 0.25, 0.4116], ["Ge", "2e", 0.1101, 0.25, 0.3999], ["Ge", "2e", 0.6779, 0.25, 0.9639]]}}, "notes_on_the_results": {"notes": ["No lower state came from starting with parallel or opposed spins."]}, "run_times": {"relaxation_and_ground_state": ["The learned potential PET-OMat, first guess at the structure, which DFT may not use (14 atoms): 8 s on 4 vCPUs (Intel Xeon).", "r²SCAN single point, 4 runs (14 atoms): from 21 s (100 k-points, light settings) to 35 s (24 k-points, spin-polarised) on 4 vCPUs (AMD EPYC), summing to 1.7 min.", "r²SCAN single point, 9 runs: from 16 s (14 atoms, 90 k-points, spin-polarised, light settings) to 48 s (28 atoms, 50 k-points, spin-polarised, light settings) on 16 vCPUs, summing to 3.9 min.", "r²SCAN relaxation (14 atoms, 120 k-points, 8 steps): 27 s on 16 vCPUs (AMD EPYC).", "r²SCAN single point with band energies (14 atoms, 120 k-points, bands at 197 k-points): 26 s on 16 vCPUs (AMD EPYC).", "Together these used 83 vCPU-minutes."]}}